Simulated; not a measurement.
{"material": "amorphous SiO₂/largely crystalline HfO₂ with an oxide layer of 75% Ti and 25% Ta", "family": "dipole layers between amorphous silica and largely crystalline hafnia", "design": {"dopant": "Ti", "codopant": "Ta", "share": 25}, "added_cations_1e14_per_cm2": {"Ta": 1.81, "Ti": 5.44}, "method": "Learned potentials made this structure. NEP89 quenched the two films, and PET-MAD relaxed them, and then, with every mass set to 25 u, melted the middle of the stack at 5000 K, held it at 3200 K for 4.5 ps, cooled it to 1400 K in 9 ps and then to 100 K, and relaxed it. r²SCAN at 500 eV (PAW, Γ point, dipole correction) then relaxed it for up to 12 steps, towards 0.12 eV/Å. Atoms tagged 0 stayed where the potentials put them, and those tagged 2 moved as one body. The undoped stacks' and crystalline oxides' values were calculated beforehand in the DFT code, with the same PAW files. A threshold shift is the vacuum step of a blank, which is the same stack with a layer of HfO₂, less this stack's.", "check_against_measurements": "This method missed its check: for six elements, differences between mean shifts were 0.32 V off, where 0.25 was allowed and predicting no change gives 0.44. That supports a large change's direction, and not its size. The other quantities are unchecked. Measured with Ti alone, in other stacks: about +0.25 V for 1 nm of its oxide (Maeng et al., Applied Physics Letters 96, 082905, 2010).", "limits": "There is no silicon channel, gate metal or fixed charge, and the layer was put at the interface by hand. The potentials have no explicit long-range electrostatics. PET-MAD's energies favour large dipoles more than r²SCAN's do, so it probably exaggerates differences between layers. The slab's free faces can set its gap. The melt's height is fixed by an assumed volume for each oxide, which the added thickness mostly repeats.", "note": "This is one small glass. Its step scatters from glass to glass by 0.6 to 1.2 V, depending on the layer, so only the mean of many is a prediction. A state's shares are as the DFT code divides it among the atoms, and another division would give other shares.", "zero_of_the_shifts": "The blank only adds HfO₂ to HfO₂, which should shift nothing, yet its vacuum step lies 0.26 ± 0.05 V from that of the stack with no layer, for an unknown cause. So the zero of these shifts is unsure by about that much, and those from the blank were mostly more negative than the measured ones.", "threshold_shift_of_all_cells_V": {"mean": -0.002, "standard_error": 0.066, "cells": 128, "mean_from_the_stack_with_no_layer": 0.263}, "r2SCAN": {"vacuum_step_hafnia_less_silica_eV": -2.353, "slab_gap_eV": 2.562, "highest_filled_state_shares": {"Si": 0.02, "O": 0.97, "Hf": 0.0, "Ta": 0.01, "Ti": 0.0}, "lowest_empty_state_shares": {"Si": 0.01, "O": 0.2, "Hf": 0.04, "Ta": 0.0, "Ti": 0.76}, "threshold_shift_V": 0.261, "largest_force_left_eV_per_angstrom": 0.096, "dopants": {"Ta": {"effective_coordination_number": 4.34, "oxygen_bond_angstrom": 1.892, "share_of_its_oxygens_on_Si": 0.6, "share_of_its_oxygens_on_Hf": 0.1}, "Ti": {"effective_coordination_number": 4.62, "oxygen_bond_angstrom": 1.883, "share_of_its_oxygens_on_Si": 0.2, "share_of_its_oxygens_on_Hf": 0.68}}, "Si_O_Si_bridges": 41, "oxygens_on_one_Si": 14, "O_O_bonds": 0}, "structure_from_the_learned_potentials": {"cell_angstrom": [10.5, 10.5, 29.0], "elements": "Si O Si Si Si O O O O Si O O Si O O O O O Si O O Si O O Si Si O Si O Si O O O O Si O O Si O Si O O O Si Si O Si Si Si O Si O O O Si O O O O O O O O Si O O O O O Si O O O Hf Hf Hf Hf Hf Hf O Hf O Hf O O O O O Hf Hf O O O O Hf O O O Hf O O O O O Hf O O O O Hf Hf Hf Hf O O O O O O O O Hf O Hf O O O Hf O O O O Hf O O O O Hf O Hf O O Hf O Ta O O O Ti O O Ti O O O O Ti O O O Ti O O O Ti O Ti O Ta", "tags": "1111011000111011111000110010011000100100011110010011110001100100001101111212212111112121222112222111121212112122121122111121122111221122222212221111111111111111111111111", "positions_angstrom": [[5.163, 8.598, 10.682], [5.825, 9.452, 11.897], [3.402, 8.622, 16.405], [2.152, 7.03, 9.369], [8.864, 7.868, 6.321], [10.125, 0.362, 11.877], [1.282, 5.688, 9.643], [5.533, 2.681, 6.658], [7.373, 4.471, 6.018], [2.384, 2.802, 8.874], [1.357, 9.026, 12.846], [9.513, 4.5, 10.292], [5.182, 5.774, 11.553], [10.433, 10.126, 8.549], [4.059, 9.589, 9.991], [8.84, 1.307, 9.801], [8.427, 7.83, 10.691], [3.17, 1.619, 9.638], [7.643, 7.497, 9.325], [9.747, 3.645, 5.369], [7.304, 3.575, 8.462], [9.928, 2.061, 5.749], [2.38, 2.128, 16.061], [9.314, 2.722, 12.249], [4.35, 5.27, 8.778], [6.373, 3.944, 7.169], [1.985, 7.849, 10.735], [0.784, 9.171, 7.537], [3.167, 4.187, 8.659], [2.603, 5.072, 12.982], [1.422, 4.427, 11.989], [6.188, 0.344, 5.639], [8.029, 0.079, 7.485], [1.421, 7.861, 8.222], [0.666, 4.466, 10.504], [2.064, 2.247, 7.41], [4.922, 0.519, 7.992], [5.952, 0.566, 12.056], [10.311, 8.581, 6.4], [8.949, 4.845, 6.151], [3.718, 6.763, 8.857], [2.313, 6.653, 13.08], [4.564, 7.272, 11.365], [8.485, 4.624, 9.004], [4.418, 0.61, 9.534], [1.906, 10.106, 6.854], [2.13, 1.106, 6.277], [8.906, 1.364, 11.435], [5.07, 1.144, 6.492], [5.334, 5.141, 7.509], [0.379, 8.16, 15.95], [0.375, 9.52, 15.053], [5.493, 1.183, 10.607], [7.558, 5.886, 9.318], [7.746, 10.481, 5.879], [3.649, 1.097, 5.693], [9.071, 6.394, 5.646], [5.174, 4.997, 10.128], [5.126, 1.102, 13.345], [9.815, 1.931, 7.378], [0.899, 1.515, 5.278], [3.524, 9.901, 15.46], [9.45, 4.824, 7.708], [9.256, 0.728, 8.317], [8.181, 7.773, 7.806], [7.981, 8.925, 5.439], [4.113, 4.894, 12.41], [7.533, 0.921, 12.154], [8.751, 1.072, 5.162], [1.328, 7.556, 12.181], [6.196, 8.209, 9.478], [1.07, 3.083, 9.758], [1.677, 8.847, 19.437], [7.007, 9.032, 23.409], [5.097, 2.181, 18.505], [8.757, 6.448, 22.31], [5.254, 1.196, 22.308], [3.564, 4.815, 19.693], [5.255, 6.446, 22.311], [1.808, 5.677, 17.078], [7.094, 4.699, 19.753], [0.053, 6.552, 18.58], [10.45, 10.322, 19.708], [0.198, 0.798, 17.79], [1.754, 10.327, 23.779], [5.493, 5.054, 15.608], [0.01, 5.04, 21.831], [1.907, 6.158, 20.177], [0.006, 9.035, 23.41], [1.755, 6.446, 22.314], [0.002, 10.289, 21.826], [3.398, 1.082, 18.327], [1.829, 3.636, 19.701], [3.504, 10.284, 21.824], [0.006, 3.783, 23.412], [7.007, 2.309, 22.02], [1.753, 2.633, 23.835], [8.538, 6.263, 20.101], [7.208, 4.78, 16.343], [5.318, 6.195, 20.215], [3.686, 3.73, 17.838], [8.757, 7.884, 23.837], [7.867, 3.054, 15.365], [5.255, 10.325, 23.78], [8.564, 7.32, 18.317], [0.007, 7.565, 22.02], [0.072, 3.97, 14.999], [8.584, 5.086, 13.639], [8.754, 10.326, 23.784], [3.419, 10.104, 19.695], [8.757, 1.197, 22.309], [3.506, 9.032, 23.408], [0.02, 4.687, 19.647], [1.755, 7.886, 23.838], [5.177, 8.852, 20.099], [6.853, 8.515, 18.287], [7.008, 10.282, 21.824], [3.505, 7.559, 22.022], [8.81, 3.736, 19.808], [8.952, 8.944, 19.557], [0.197, 3.777, 17.75], [7.097, 10.089, 19.699], [0.005, 2.317, 22.017], [3.725, 1.228, 14.818], [6.762, 0.926, 18.214], [7.006, 7.559, 22.021], [8.752, 5.075, 23.781], [3.602, 5.301, 16.134], [8.757, 0.845, 20.193], [8.068, 0.285, 16.086], [5.256, 2.633, 23.834], [3.502, 5.032, 21.828], [1.77, 2.385, 17.879], [5.198, 0.892, 20.16], [7.003, 5.033, 21.826], [3.505, 2.31, 22.02], [5.254, 5.074, 23.784], [3.504, 3.781, 23.411], [8.757, 2.634, 23.837], [1.753, 1.198, 22.306], [9.682, 8.651, 16.954], [5.256, 7.884, 23.835], [7.006, 3.781, 23.409], [1.755, 5.076, 23.791], [8.45, 6.789, 12.4], [8.225, 8.001, 13.616], [5.273, 3.626, 19.921], [6.665, 5.96, 12.116], [9.168, 3.474, 13.935], [2.742, 4.545, 14.519], [6.79, 6.008, 18.125], [5.301, 7.554, 18.845], [3.932, 7.256, 15.787], [1.791, 8.346, 16.811], [1.703, 0.842, 20.183], [6.812, 3.379, 17.738], [0.155, 5.167, 16.303], [10.114, 1.259, 14.704], [8.902, 5.812, 16.771], [10.398, 6.833, 12.15], [1.806, 7.143, 18.596], [4.023, 8.892, 17.914], [0.292, 6.764, 15.251], [5.28, 1.747, 16.211], [7.048, 1.724, 16.49], [3.714, 6.411, 18.36], [9.831, 0.202, 16.19], [2.216, 1.155, 13.412], [0.686, 0.17, 13.396]]}, "structure_after_r2SCAN": {"cell_angstrom": [10.5, 10.5, 29.0], "elements": "Si O Si Si Si O O O O Si O O Si O O O O O Si O O Si O O Si Si O Si O Si O O O O Si O O Si O Si O O O Si Si O Si Si Si O Si O O O Si O O O O O O O O Si O O O O O Si O O O Hf Hf Hf Hf Hf Hf O Hf O Hf O O O O O Hf Hf O O O O Hf O O O Hf O O O O O Hf O O O O Hf Hf Hf Hf O O O O O O O O Hf O Hf O O O Hf O O O O Hf O O O O Hf O Hf O O Hf O Ta O O O Ti O O Ti O O O O Ti O O O Ti O O O Ti O Ti O Ta", "tags": "1111011000111011111000110010011000100100011110010011110001100100001101111212212111112121222112222111121212112122121122111121122111221122222212221111111111111111111111111", "positions_angstrom": [[5.178, 8.616, 10.666], [5.91, 9.465, 11.846], [3.45, 8.534, 16.166], [2.147, 6.999, 9.334], [8.864, 7.868, 6.321], [10.151, 0.331, 11.744], [1.259, 5.666, 9.584], [5.533, 2.681, 6.658], [7.373, 4.471, 6.018], [2.384, 2.802, 8.874], [1.41, 8.997, 12.764], [9.504, 4.506, 10.277], [5.194, 5.796, 11.532], [10.433, 10.126, 8.549], [4.065, 9.622, 10.022], [8.803, 1.331, 9.761], [8.411, 7.85, 10.688], [3.193, 1.646, 9.66], [7.634, 7.498, 9.309], [9.747, 3.645, 5.369], [7.304, 3.575, 8.462], [9.928, 2.061, 5.749], [2.358, 2.006, 15.862], [9.388, 2.733, 12.127], [4.35, 5.27, 8.778], [6.373, 3.944, 7.169], [2.009, 7.781, 10.718], [0.784, 9.171, 7.537], [3.167, 4.187, 8.659], [2.608, 5.029, 12.911], [1.426, 4.414, 11.923], [6.188, 0.344, 5.639], [8.029, 0.079, 7.485], [1.421, 7.861, 8.222], [0.651, 4.452, 10.452], [2.064, 2.247, 7.41], [4.922, 0.519, 7.992], [6.026, 0.577, 11.982], [10.311, 8.581, 6.4], [8.949, 4.845, 6.151], [3.718, 6.763, 8.857], [2.303, 6.604, 13.068], [4.586, 7.298, 11.374], [8.477, 4.628, 8.991], [4.434, 0.63, 9.525], [1.906, 10.106, 6.854], [2.13, 1.106, 6.277], [8.94, 1.36, 11.37], [5.07, 1.144, 6.492], [5.334, 5.141, 7.509], [0.396, 8.133, 15.757], [0.37, 9.504, 14.88], [5.564, 1.196, 10.545], [7.561, 5.891, 9.326], [7.746, 10.481, 5.879], [3.649, 1.097, 5.693], [9.071, 6.394, 5.646], [5.195, 5.017, 10.114], [5.184, 1.131, 13.243], [9.815, 1.931, 7.378], [0.899, 1.515, 5.278], [3.547, 9.807, 15.209], [9.45, 4.824, 7.708], [9.256, 0.728, 8.317], [8.181, 7.773, 7.806], [7.981, 8.925, 5.439], [4.123, 4.896, 12.359], [7.594, 0.951, 12.148], [8.751, 1.072, 5.162], [1.339, 7.508, 12.151], [6.183, 8.197, 9.456], [1.05, 3.06, 9.733], [1.681, 8.7, 19.164], [7.0, 8.811, 23.141], [5.087, 2.049, 18.255], [8.75, 6.227, 22.042], [5.248, 0.975, 22.04], [3.557, 4.664, 19.44], [5.248, 6.224, 22.043], [1.818, 5.62, 16.844], [7.078, 4.531, 19.442], [0.05, 6.424, 18.341], [10.45, 10.13, 19.446], [0.187, 0.718, 17.593], [1.747, 10.106, 23.511], [5.5, 4.889, 15.324], [0.003, 4.818, 21.563], [1.895, 5.984, 19.918], [-0.0, 8.814, 23.142], [1.748, 6.225, 22.047], [-0.004, 10.068, 21.558], [3.376, 0.991, 18.117], [1.82, 3.484, 19.438], [3.497, 10.063, 21.556], [-0.001, 3.562, 23.144], [7.0, 2.088, 21.752], [1.747, 2.412, 23.567], [8.546, 6.07, 19.824], [7.234, 4.713, 16.024], [5.332, 6.01, 19.943], [3.711, 3.647, 17.586], [8.75, 7.663, 23.569], [7.913, 2.935, 15.181], [5.248, 10.104, 23.512], [8.56, 7.193, 18.075], [0.0, 7.344, 21.752], [0.136, 3.923, 14.749], [8.479, 5.074, 13.699], [8.747, 10.104, 23.516], [3.417, 9.959, 19.429], [8.75, 0.976, 22.042], [3.499, 8.811, 23.14], [-0.012, 4.547, 19.378], [1.749, 7.665, 23.57], [5.167, 8.662, 19.88], [6.861, 8.405, 18.053], [7.001, 10.061, 21.556], [3.498, 7.338, 21.754], [8.796, 3.568, 19.516], [8.944, 8.767, 19.358], [0.201, 3.694, 17.476], [7.1, 9.955, 19.441], [-0.002, 2.096, 21.749], [3.738, 1.158, 14.634], [6.789, 0.849, 17.994], [7.0, 7.338, 21.753], [8.746, 4.854, 23.514], [3.669, 5.209, 15.982], [8.762, 0.669, 19.93], [8.062, 0.2, 15.858], [5.249, 2.412, 23.566], [3.495, 4.811, 21.56], [1.721, 2.251, 17.654], [5.204, 0.695, 19.886], [6.996, 4.812, 21.558], [3.498, 2.089, 21.753], [5.247, 4.853, 23.516], [3.498, 3.56, 23.144], [8.75, 2.412, 23.569], [1.746, 0.977, 22.038], [9.73, 8.59, 16.804], [5.249, 7.663, 23.567], [6.999, 3.56, 23.142], [1.749, 4.855, 23.523], [8.448, 6.814, 12.382], [8.252, 8.029, 13.594], [5.266, 3.457, 19.685], [6.681, 5.975, 12.094], [9.174, 3.452, 13.799], [2.743, 4.445, 14.421], [6.774, 5.903, 17.832], [5.31, 7.419, 18.601], [4.023, 7.16, 15.612], [1.838, 8.264, 16.568], [1.694, 0.651, 19.938], [6.812, 3.306, 17.469], [0.178, 5.123, 16.064], [10.151, 1.24, 14.538], [8.921, 5.718, 16.556], [10.392, 6.803, 12.125], [1.799, 6.997, 18.339], [4.066, 8.825, 17.672], [0.27, 6.74, 15.056], [5.259, 1.657, 16.04], [7.042, 1.639, 16.275], [3.707, 6.307, 18.144], [9.823, 0.168, 15.984], [2.265, 1.15, 13.206], [0.741, 0.16, 13.237]]}, "run_times": ["melt and quench of 2 cells with the learned potential PET-MAD, 64 runs (169 atoms): 2,321 to 8,262 s each on 4 vCPUs (AMD EPYC, Intel Xeon).", "r²SCAN relaxation, 128 runs (169 atoms): 108 to 1,834 s each on 16 vCPUs (AMD EPYC, Intel Xeon).", "HSE06 single point, 4 runs (169 atoms): 456 to 996 s each on 16 vCPUs (AMD EPYC, Intel Xeon)."]}